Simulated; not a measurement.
{"formula": "C22H26Br2CuN2O4", "space_group": "P-1", "property": "orbital make-up of the electronic states", "method": {"name": "r²SCAN+rVV10, with Löwdin's projections of the states", "program": "our DFT code", "known_error": "In our tests on 61 crystals, our DFT code and VASP agreed within 0.05 eV on a centre and 1 point on a share nine times in ten, but another choice of orbitals often changes a share by 10 to 60% of itself, and typically moves a centre by 0.1 eV, or by 0.3 for an early metal's d and 0.7 for a metal's p."}, "notes": ["Our DFT code projects the states on free atoms' orbitals, made orthogonal by Löwdin's method, and our own script averages over energy, so counts and shares are approximate.", "A shell's centre is the mean energy of the middle 80% of its filled states, over all its element's atoms, and its marks are the means around their 10% and 90% points. Its count includes its share of the bonds, so a formally empty shell has one too.", "What a shell has below the lowest energy that is counted, as in the 2s bands of N, O and F, is left out, so its count can be short.", "Energies are from the valence-band top, and states are counted down to −12 eV. A shell may have gaps between its marks, so its centre is a mean and needn't be a level. Weight in a distant band can pull a mark far out, and the centre too.", "The shares of the highest filled and the lowest empty state are means over any states that are degenerate with them. Those within 0.3 eV can differ, since a flatter band nearby can outweigh that state.", "The rest of the states lies in shells that aren't named, such as most elements' outer s, or in no orbital, as between the atoms. Most metals' empty p shells aren't projected on, so their neighbours' counts and shares take in part of that weight.", "These states are calculated without spin–orbit coupling, which would split Br 4p.", "The remaining notes are on the crystal's structure and ground state.", "r²SCAN binds monovalent Cu in oxides too weakly against divalent Cu and the metal, by about 0.1 eV for each Cu atom in our test against measurement. So it makes Cu₂O unstable against CuO and Cu, though the real one is stable.", "Without a U, the gap in r²SCAN+rVV10 of a compound with moments on an open d shell can be several times too narrow.", "r²SCAN+rVV10 can choose the wrong magnetic order, or give one to a crystal that really has none."], "caution": "The crystal's structure or ground state is in some doubt; see the notes after the results.", "structure": {"cell": {"a": 5.701, "b": 8.845, "c": 11.903, "alpha": 72.16, "beta": 81.89, "gamma": 72.08}, "sites": [["N", "2i", 0.0029, 0.7723, 0.024], ["H", "2i", -0.0066, 0.8094, 0.4672], ["H", "2i", 0.0574, 0.3763, 0.4403], ["H", "2i", 0.051, 0.0823, 0.3517], ["H", "2i", 0.0977, 0.2727, 0.2629], ["H", "2i", 0.1119, 0.5228, 0.0963], ["H", "2i", 0.1347, 0.7968, 0.7697], ["H", "2i", 0.1696, 0.3898, 0.6393], ["H", "2i", 0.2104, 0.6191, 0.4624], ["H", "2i", 0.2624, 0.1421, 0.0729], ["H", "2i", 0.3072, 0.923, 0.5019], ["H", "2i", 0.4127, 0.3784, 0.2288], ["H", "2i", 0.4647, 0.2608, 0.5073], ["H", "2i", 0.5156, 0.8174, 0.6147], ["Cu", "1a", 0, 0, 0], ["C", "2i", 0.0426, 0.7913, 0.6972], ["C", "2i", 0.0855, 0.6859, 0.5211], ["C", "2i", 0.1415, 0.6408, 0.0912], ["C", "2i", 0.2265, 0.7, 0.6161], ["C", "2i", 0.3104, 0.3853, 0.6934], ["C", "2i", 0.3271, 0.6407, 0.1614], ["C", "2i", 0.3644, 0.53, 0.6919], ["C", "2i", 0.3796, 0.7884, 0.1613], ["C", "2i", 0.4077, 0.8, 0.5534], ["C", "2i", 0.4349, 0.2336, 0.7641], ["C", "2i", 0.4569, 0.4872, 0.2334], ["O", "2i", 0.1717, 0.2557, 0.0304], ["O", "2i", 0.2706, 0.9355, 0.0969], ["Br", "2i", 0.3502, 0.0422, 0.7634]], "relaxed_in": "r²SCAN+rVV10", "starting_structure": "a measured one from the Crystallography Open Database"}, "values": {"filled_shells": {"N 2p": {"electrons_per_atom": 3.3, "centre_eV": -6.15, "lower_mark_eV": -9.7, "upper_mark_eV": -1.4}, "H 1s": {"electrons_per_atom": 0.6, "centre_eV": -5.37, "lower_mark_eV": -9.5, "upper_mark_eV": -3.1}, "Cu 3d": {"electrons_per_atom": 9.3, "centre_eV": -2.74, "lower_mark_eV": -5.2, "upper_mark_eV": -1.3}, "C 2p": {"electrons_per_atom": 2.8, "centre_eV": -5.11, "lower_mark_eV": -9.2, "upper_mark_eV": -1.9}, "O 2p": {"electrons_per_atom": 4.6, "centre_eV": -4.92, "lower_mark_eV": -9.2, "upper_mark_eV": -1.2}, "Br 4p": {"electrons_per_atom": 5.0, "centre_eV": -3.08, "lower_mark_eV": -6.1, "upper_mark_eV": -1.6}}, "shares_within_0.3_eV_of_the_valence_band_top_percent": {"C 2p": 42, "O 2p": 29, "Cu 3d": 11, "N 2p": 8, "Br 4p": 5, "H 1s": 1, "the rest": 4}, "shares_within_0.3_eV_of_the_conduction_band_bottom_percent": {"Cu 3d": 56, "O 2p": 20, "N 2p": 9, "C 2p": 3, "H 1s": 2, "the rest": 11}, "shares_of_the_highest_filled_state_percent": {"C 2p": 52, "O 2p": 28, "Br 4p": 6, "Cu 3d": 6, "N 2p": 6, "H 1s": 1, "the rest": 2}, "shares_of_the_lowest_empty_state_percent": {"Cu 3d": 56, "O 2p": 19, "N 2p": 9, "H 1s": 3, "C 2p": 2, "the rest": 11}, "other_spins_edge_below_the_valence_band_top_eV": 0.07, "other_spins_edge_above_the_conduction_band_bottom_eV": 0.89, "top_and_bottom_have_opposite_spins": false}, "ground_state": {"method": "r²SCAN+rVV10", "program": "our DFT code", "energy_above_hull_meV_per_atom": 258, "magnetic_order": "ferromagnetic", "kind_of_order_is_decided_in_this_method": false}, "notes_on_the_results": {"notes": ["The remaining notes are on the crystal's structure and ground state.", "The magnetic order is undecided, since the lowest states are too close to rank with confidence.", "The gap depends on the order: in r²SCAN+rVV10 and on the same k-points, another state, with opposed spins and no net moment, has a gap that is 0.05 eV wider."]}, "run_times": {"this_property": ["Our DFT code, r²SCAN+rVV10 single point with density of states (57 atoms, 45 k-points, 350-point k-mesh for the density of states, spin-polarised): 3.7 min on 16 vCPUs (AMD EPYC)."]}}